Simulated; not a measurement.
{"formula": "Ca2MgSn8", "space_group": "P4/mmm", "property": "Mössbauer parameters", "of": {"nucleus": "119Sn"}, "method": {"name": "r²SCAN", "program": "dft", "known_error": "In our tests its isomer shifts missed 27 measured ones by 0.12 mm/s on average, and its splittings were typically a quarter off, and too large for tin(II)."}, "notes": ["The parameters are for atoms at rest. Velocities are for the γ ray of 23.87 keV. The splitting has the sign of eQVzz, for the excited level's tabulated quadrupole moment Q of −132 mb (Stone, IAEA, INDC(NDS)-0833, 2021). A site's number counts its element's sites in the structure's order.", "The isomer shift is against CaSnO₃ or SnO₂, from the density at the nucleus by a straight line that is fitted to the measured shifts of 27 sites. How well it ranks similar crystals hasn't been tested.", "Spin–orbit coupling is left out, which can move the gradients at and beside Sn. In our tests it moved some heavy elements' by next to nothing, and Bi's in Bi₂Se₃ by over half.", "The remaining notes are on the crystal's structure and ground state.", "r²SCAN puts grey tin, the reference for Sn, about 0.1 eV per atom too far below white tin, the metal (against the real difference in Mehl et al., arXiv:2010.07168). So a metal's formation energy can be about 0.1 eV too high for each Sn atom, as our fit to measured intermetallics also finds, with a wide scatter. That changes its energy above the hull only where elemental Sn is a competing phase."], "values": {"sites": {"Sn1": {"isomer_shift_mm_per_s": 2.51, "quadrupole_splitting_mm_per_s": -1.04, "Vzz_1e21_V_per_m2": 12.4, "asymmetry": 0.29, "Vzz_axis": "at right angles to c"}, "Sn2": {"isomer_shift_mm_per_s": 2.67, "quadrupole_splitting_mm_per_s": -1.26, "Vzz_1e21_V_per_m2": 15.1, "asymmetry": 0, "Vzz_axis": "along c"}, "Sn3": {"isomer_shift_mm_per_s": 2.57, "quadrupole_splitting_mm_per_s": -0.91, "Vzz_1e21_V_per_m2": 10.9, "asymmetry": 0.23, "Vzz_axis": "at right angles to c"}}, "mean_isomer_shift_mm_per_s": 2.58}, "structure": {"cell": {"a": 4.62, "c": 13.925}, "sites": [["Ca", "2g", 0, 0, 0.3272], ["Mg", "1a", 0, 0, 0], ["Sn", "2e", 0, 0.5, 0.5], ["Sn", "2h", 0.5, 0.5, 0.3151], ["Sn", "4i", 0, 0.5, 0.1438]], "relaxed_in": "r²SCAN", "starting_structure": "a calculated one from the Alexandria database"}, "ground_state": {"method": "r²SCAN", "program": "dft", "energy_above_hull_meV_per_atom": 105, "magnetic_order": "none"}, "notes_on_the_results": {"notes": ["By Löwdin's projections, Sn1's valence shell holds 1.56 s and 2.58 p electrons, of which the p orbital along the axis of Vzz holds 0.74 electrons, and the two across it 0.92 each on average; Sn2's valence shell holds 1.60 s and 2.51 p electrons, of which the p orbital along the axis of Vzz holds 0.70 electrons, and the two across it 0.91 each on average; Sn3's valence shell holds 1.65 s and 2.73 p electrons, of which the p orbital along the axis of Vzz holds 0.76 electrons, and the two across it 0.98 each on average. These counts move charge from anions to cations, so they compare only between sites with like neighbours, and to about 0.03 electron. In our tests such counts followed large changes of a gradient, but not always those of about 10%. In a few test crystals an s electron was worth about +3.6 mm/s of shift, and a p electron −0.4."]}, "run_times": {"this_property": ["r²SCAN single point with electric field gradients (11 atoms, 600 k-points): 10 s on 16 vCPUs (AMD EPYC).", "r²SCAN single point with electric field gradients (11 atoms, 288 k-points): 28 s on 4 vCPUs (AMD EPYC).", "r²SCAN single point (11 atoms, 288 k-points): 39 s on 4 vCPUs (AMD EPYC).", "Together these used 7.1 vCPU-minutes."]}}